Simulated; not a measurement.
{"formula": "Ti5Rh", "space_group": "Cmmm", "property": "plasma frequency and Fermi velocity", "method": {"name": "r²SCAN", "program": "The DFT code and BoltzTraP2 26.3.1", "known_error": "In our tests on 28 metals, its plasma frequencies missed the measured ones by 13% in the median and were mostly too high, most of all in the magnets Fe and FeSn, at 1.7 and 2.6 times the measured."}, "notes": ["BoltzTraP2 interpolated the bands from 2176 irreducible k-points. The sums over the Fermi surface are at 300 K, without spin–orbit coupling, averaged over magnetic domains. The plasma frequency is Drude's, unscreened. All electrons are taken to have one mean free path λ, which isn't calculated. Correlations that make electrons heavier are left out.", "These are the figures of the magnetic order that is given, and can change much with that order.", "The remaining notes are on the crystal's structure and ground state.", "r²SCAN can give a metal moments that are too large, or that the real one lacks, and can choose the wrong order."], "caution": "The crystal's structure or ground state is in some doubt; see the notes after the results.", "structure": {"cell": {"a": 3.137, "b": 13.833, "c": 4.49}, "sites": [["Ti", "2a", 0, 0, 0], ["Ti", "4i", 0, 0.3326, 0], ["Ti", "4j", 0, 0.1602, 0.5], ["Rh", "2c", 0.5, 0, 0.5]], "relaxed_in": "r²SCAN", "starting_structure": "a calculated one from the Alexandria database"}, "values": {"plasma_frequency_eV": 2.7, "rms_fermi_velocity_1e5_m_per_s": 2.24, "resistivity_times_mean_free_path_1e-16_ohm_m2": 17.0, "lowest_plasma_frequency_eV": 2.52, "highest_plasma_frequency_eV": 2.99, "resistivity_times_mean_free_path_along_best_axis_1e-16_ohm_m2": 14.1, "resistivity_times_mean_free_path_along_worst_axis_1e-16_ohm_m2": 20.5}, "ground_state": {"method": "r²SCAN", "program": "dft", "energy_above_hull_meV_per_atom": 62, "magnetic_order": "antiferromagnetic"}, "notes_on_the_results": {"notes": ["The plasma frequency is 2.99 eV along a, 2.55 along c and 2.52 along b, with a root mean square of 2.70. On their own k-mesh, these sums have 0.90 states per eV and atom at the Fermi level.", "The resistivity times λ is 14.1 × 10⁻¹⁶ Ω m² along a, 17.6 along c and 20.5 along b, with a harmonic mean of 17.0.", "The remaining notes are on the crystal's structure and ground state.", "Another structure of this formula, one from Alexandria in space group P4/mmm, lies 12 meV per atom below the crystal.", "In its magnetic order, a distortion strains the crystal by up to 1.0% and shifts atoms by up to 0.02 Å, which is averaged out in the structure that is given."]}, "run_times": {"this_property": ["r²SCAN single point with band energies, 11 runs (12 atoms, 480 k-points, spin-polarised): from 46 s (bands at 116 k-points) to 2.4 min (bands at 544 k-points) on 16 vCPUs (Intel Xeon), summing to 15 min.", "BoltzTraP2, band interpolation and Boltzmann transport, 4 runs (12 atoms): from 7 s (24 bands, 116 irreducible k-points) to 32 s (26 bands, 2,176 irreducible k-points) on 4 vCPUs (AMD EPYC), summing to 61 s.", "Together these used 4.0 vCPU-hours."]}}